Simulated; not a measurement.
{"conductor": "TiAl (L10)", "space_group": "P4/mmm", "grain_boundary": "asymmetric 69° boundary (-3 -7 5)/(3 -1 11)", "series": ["Asymmetric high-angle grain boundaries in TiAl (L10)"], "method_of_the_energies": "Plane-wave PAW DFT in our DFT code, at 0 K, without vibrations or spin–orbit coupling. The periodic cell has 176 atoms, and two boundaries about 15 Å apart, which an inversion makes alike. r²SCAN relaxed its atoms (to 0.015 eV/Å, on a coarser mesh, and without the program's test for saddles) and its third vector. The energies are single points on a mesh of 22 k-points in the whole zone, in a single layer along the normal, with a Gaussian smearing of 0.15 eV extrapolated to none, and with the search for lower electronic states on. Those in PBEsol and RPBE are on r²SCAN's structures, scaled evenly to each method's own bulk volume. The plane waves fade out smoothly around 450 eV in r²SCAN, 450 eV in PBEsol and 450 eV in RPBE. The boundary's energy is the excess over the perfect crystal, strained as each grain is, on the same k-points in the plane, so that much of their error cancels.", "method_of_the_resistance": "Landauer transmission at zero bias between two semi-infinite perfect crystals, from plane-wave PAW DFT in our DFT code, in r²SCAN, PBEsol and LAK (the meta-GGA of Lebeda, Aschebrock and Kümmel), all on one structure. The junction's potential comes from a slab of 266 atoms, with about 15 Å or more of each crystal, k-points that span 38 Å or more, a Gaussian smearing of 0.1 eV and no search for lower electronic states. Each crystal's potential comes from a bulk run of its own. The plane waves fade out smoothly around 360 eV in r²SCAN, 330 eV in PBEsol and 570 eV in LAK. The conductance per area, G, is averaged over the electrons' energies at 300 K, with the atoms at rest, and is summed over 62 inequivalent k-points in r²SCAN, on a fixed mesh of 12×10. With G₁ and G₂ the perfect crystals' ballistic conductances, the specific resistance is 1/G − (1/G₁ + 1/G₂)/2, a formula that takes the arriving electrons' directions to be randomised. 1 fΩ m² is 10⁻¹⁵ Ω m². The junction is one boundary of the periodic cell, cut midway to the next on each side, and not relaxed again. The program's second, refined self-consistent run was left out.", "structure_found_by": "Learned potentials only proposed the structures. 4 independent searches, and one more from their best, made 19,738 trials on the learned NEP89 and PET-MAD-XS, many with annealing, that varied the grains' slide and the boundary's number of atoms, and exchanged unlike atoms, at the crystal's own composition. The learned PET-MAD ranked the best, and another learned potential annealed the lowest again. r²SCAN relaxed 12 candidates, and this is the lowest that ended soundly, as the relaxation's mesh ranked them. No larger repeat was tried, and the search kept the boundary to a layer about 10 Å thick.", "tests": "These tests began from our usual meshes, which have a single layer of k-points along the normal. We tested one randomly drawn high-angle boundary in each of nine conductors, in r²SCAN. Grains about 1.7 times as thick changed the energy by at most 3%. Outside MoSi2, they changed the resistance by 4% in Cu and by under 2% in the rest. In six, 18 Å of each crystal in place of 11, and a finer sum over k-points, each changed the resistance by under 1%. MoSi2's changed by 7% with a longer slab and by 2% with a finer sum. Searches twice as long, from other seeds, changed the energy by at most 1.9% for eight boundaries in elemental metals and eight in compounds, but two of their resistances by 5 and 9%. For one boundary each in CoAl, RhAl, IrAl, NiSi and NiSi2, 22 Å of each crystal in place of 15 changed the resistance by at most 0.4%, though a crystal's potential had strayed by up to 0.5 eV. On 15 ordered grain boundaries in 11 conductors, 25 Å of each crystal in the slab changed the resistance by at most 0.5%. As a second code, SIESTA with TBtrans repeated 21 of our smaller general boundaries and faults in PBEsol, on the same structures and by the same formula. Of those, 9 had guests, and all were drawn at random. Our DFT code's whole resistance differed from SIESTA's by a median 0.9%, and by at most 19%.", "lab_check": "We found no usable measurement of the resistance of a boundary or fault in such a compound. On elemental metals' clean boundaries this method missed its lab check, as in earlier studies, since real polycrystals resisted up to several times as much. These energies haven't been compared with measurements.", "geometry": {"chosen": "At random, from the boundaries with unlike planes on the two sides that fit a small periodic cell, are turned by over 15° and lie over 10° from a symmetric one. Those angles are the ordered crystal's, and not its underlying fcc lattice's. Boundaries whose cell can't have both a centre of inversion and the crystal's composition were passed over. It stands for a general boundary, but isn't a draw from a real film's.", "lower grain": {"plane": "(-3 -7 5)", "along_x": "[-1 -1 -2]"}, "upper grain": {"plane": "(3 -1 11)", "along_x": "[-1 -3 0]"}, "disorientation_deg": 69, "that_smallest_equivalent_rotation's_axis_from_the_boundary's_normal_deg": 90, "largest_strain_of_either_grain_in_the_plane_percent": 0.89, "r²SCAN_lattice_constants_A": [2.812, 2.812, 4.063]}, "doubts": ["Some of these results are doubtful; see the notes after them."], "energy_J_m2": {"r²SCAN": 1.25, "PBEsol": 1.23, "RPBE": 1.12}, "resistance": {"r²SCAN": {"specific_resistance_fOhm_m2": 1.86, "conductance_per_fOhm_m2": 0.3218, "perfect_crystal's_ballistic_conductance_per_fOhm_m2": {"lower grain": 0.856, "upper grain": 0.755}, "percent_of_channels_reflected": {"lower grain": 62.4, "upper grain": 57.4}, "percent_that_must_reflect_for_want_of_a_channel_at_the_same_wavevector_of_this_cell": {"lower grain": 14.0, "upper grain": 3.0}, "change_in_the_resistance_on_every_other_k_point_percent": -0.6}, "PBEsol": {"specific_resistance_fOhm_m2": 1.78, "conductance_per_fOhm_m2": 0.335, "perfect_crystal's_ballistic_conductance_per_fOhm_m2": {"lower grain": 0.882, "upper grain": 0.784}, "percent_of_channels_reflected": {"lower grain": 62.0, "upper grain": 57.3}, "percent_that_must_reflect_for_want_of_a_channel_at_the_same_wavevector_of_this_cell": {"lower grain": 14.0, "upper grain": 4.0}, "change_in_the_resistance_on_every_other_k_point_percent": -1.5}, "LAK": {"specific_resistance_fOhm_m2": 1.88, "conductance_per_fOhm_m2": 0.3195, "perfect_crystal's_ballistic_conductance_per_fOhm_m2": {"lower grain": 0.846, "upper grain": 0.758}, "percent_of_channels_reflected": {"lower grain": 62.2, "upper grain": 57.9}, "percent_that_must_reflect_for_want_of_a_channel_at_the_same_wavevector_of_this_cell": {"lower grain": 14.0, "upper grain": 4.0}, "change_in_the_resistance_on_every_other_k_point_percent": 0.0}}, "its_range_across_methods_as_percent_of_their_mean": 5.4, "resistivity_that_one_such_boundary_across_a_line_every_10_nm_would_add_uOhm_cm": {"r²SCAN": 18.6, "PBEsol": 17.8, "LAK": 18.8}, "resistance_over_that_of_a_wall_that_scatters_every_electron_at_random": {"r²SCAN": 1.5, "PBEsol": 1.5, "LAK": 1.5}, "copper_by_the_same_methods": {"of": "the mean of six asymmetric high-angle grain boundaries", "specific_resistance_fOhm_m2": {"r²SCAN": 0.185, "PBEsol": 0.184, "LAK": 0.19}, "this_one's_over_that": {"r²SCAN": 10, "PBEsol": 9.7, "LAK": 9.9}}, "another_form_of_this_boundary": {"about": "In r²SCAN, the next form, as the relaxation's mesh ranked them.", "energy_J_m2": 1.29, "specific_resistance_fOhm_m2": 1.81}, "the_boundary": {"about": "In r²SCAN, against the perfect crystal with as many atoms. An atom is disturbed if its dozen or so nearest neighbours lie, as a root mean square, over 0.28 Å from their places on either side, where one of the wrong element counts as missing.", "repeat's_area_A2": 94.9, "excess_volume_A3_per_A2": 0.29, "disturbed_atoms_per_nm2": 32.7, "thickness_of_their_layer_A": 5.9, "change_in_pairs_within_3.41_A_per_nm2": {"Al–Al": -2.1, "Al–Ti": -17.9, "Ti–Ti": 4.2}, "shortest_distances_A": {"Al–Al": {"here": 2.55, "in_the_bulk": 2.81}, "Al–Ti": {"here": 2.59, "in_the_bulk": 2.84}, "Ti–Ti": {"here": 2.54, "in_the_bulk": 2.81}}, "roomiest_hole's_distance_to_its_atoms_A": {"here": 2.3, "in_the_bulk": 1.99}}, "structure": {"repeat_in_the_plane_A": [[8.9694, 0.0, 0.0], [2.7216, 10.5775, 0.0]], "lower_crystal": {"fills_the_heights_below_A": -0.084, "vectors_A": [[8.9694, 0.0, 0.0], [2.7216, 10.5775, 0.0], [-3.6041, -4.3516, 0.3368]], "atoms_A": [["Ti", 1.361, 5.289, 0.0], ["Al", 4.042, 4.987, 0.842]]}, "atoms_between_A": [["Ti", 1.361, 5.289, 0.0], ["Al", 8.533, 3.097, 0.114], ["Ti", 6.733, 0.938, 0.302], ["Al", 7.654, 9.358, 0.508], ["Ti", 5.848, 7.18, 0.702], ["Al", 4.029, 4.984, 0.855], ["Ti", 2.216, 2.777, 0.995], ["Al", 0.434, 0.619, 1.193], ["Ti", 10.329, 9.061, 1.382], ["Al", 8.537, 6.884, 1.485], ["Ti", 6.735, 4.67, 1.607], ["Al", 4.914, 2.491, 1.823], ["Ti", 3.114, 0.341, 2.032], ["Al", 4.025, 8.745, 2.264], ["Ti", 2.211, 6.567, 2.417], ["Al", 9.396, 4.356, 2.487], ["Ti", 7.61, 2.195, 2.658], ["Al", 5.808, 0.053, 2.88], ["Ti", 6.731, 8.494, 3.035], ["Al", 4.909, 6.26, 3.167], ["Ti", 3.062, 4.029, 3.326], ["Al", 1.301, 1.856, 3.571], ["Ti", 11.171, 10.323, 3.806], ["Ti", 7.638, 5.965, 3.893], ["Al", 9.41, 8.134, 3.947], ["Al", 5.781, 3.737, 4.123], ["Ti", 3.977, 1.579, 4.388], ["Al", 4.912, 10.024, 4.68], ["Ti", 3.098, 7.875, 4.874], ["Al", 10.22, 5.607, 4.881], ["Ti", 8.472, 3.439, 5.012], ["Al", 6.672, 1.308, 5.304], ["Al", 5.845, 7.566, 5.403], ["Ti", 7.686, 9.747, 5.422], ["Ti", 3.873, 5.265, 5.578], ["Al", 2.23, 3.063, 5.913], ["Al", 6.632, 5.036, 6.225], ["Ti", 0.355, 1.035, 6.243], ["Al", 10.259, 9.402, 6.384], ["Ti", 8.407, 7.09, 6.436], ["Ti", 4.874, 2.854, 6.751], ["Al", 3.141, 0.638, 6.967], ["Al", 2.101, 6.82, 7.141], ["Ti", 9.473, 4.349, 7.503], ["Al", 7.382, 2.702, 7.601], ["Ti", 4.782, 6.684, 7.611], ["Al", 6.65, 8.794, 7.777], ["Ti", 3.774, 9.262, 7.798], ["Ti", 5.973, 0.312, 8.177], ["Al", 3.389, 4.518, 8.297], ["Ti", 6.631, 5.238, 8.805], ["Ti", 9.013, 1.09, 8.999], ["Al", 9.158, 6.305, 9.17], ["Ti", 2.66, 2.068, 9.249], ["Al", 2.861, 6.987, 9.569], ["Ti", 5.365, 2.798, 9.598], ["Al", 5.495, 7.743, 9.889], ["Al", 8.135, 8.593, 10.019], ["Ti", 8.205, 3.733, 10.108], ["Al", 10.789, 9.378, 10.165], ["Al", 4.543, 10.196, 10.53], ["Ti", 1.837, 4.529, 10.542], ["Al", 4.493, 0.446, 10.805], ["Ti", 4.581, 5.353, 10.83], ["Al", 7.173, 1.235, 11.114], ["Ti", 7.325, 6.23, 11.321], ["Al", 0.957, 2.077, 11.518], ["Ti", 9.997, 7.084, 11.628], ["Al", 3.648, 2.904, 11.866], ["Ti", 3.684, 7.89, 11.976], ["Al", 6.345, 3.745, 12.214], ["Ti", 6.368, 8.701, 12.263], ["Ti", 9.039, 9.496, 12.519], ["Al", 9.064, 4.607, 12.674], ["Ti", 2.728, 10.334, 12.755], ["Al", 2.787, 5.436, 13.025], ["Ti", 2.731, 0.544, 13.057], ["Ti", 5.441, 1.353, 13.37], ["Al", 5.458, 6.276, 13.394], ["Ti", 8.113, 2.18, 13.712], ["Al", 8.161, 7.13, 13.78], ["Ti", 1.854, 2.989, 14.057], ["Al", 10.849, 7.962, 14.111], ["Ti", 4.56, 3.814, 14.424], ["Al", 4.568, 8.787, 14.433], ["Al", 7.265, 9.592, 14.742], ["Ti", 7.242, 4.664, 14.802], ["Al", 9.962, 10.398, 15.038], ["Ti", 9.94, 5.508, 15.181]], "upper_crystal": {"fills_the_heights_above_A": 15.266, "vectors_A": [[-8.9694, 0.0, 0.0], [-2.7216, -10.5775, 0.0], [2.6933, 0.8207, 0.3399]], "atoms_A": [["Ti", 0.97, 5.508, 15.181], ["Al", 2.764, 5.462, 12.972]]}}, "notes_on_the_results": {"doubts": ["On the relaxation's coarser mesh, r²SCAN's energy is 6% higher.", "Moments lower the cell by 0.70 eV in r²SCAN (with up to 0.9 μB) and 0.02 eV in RPBE (with up to 0.5 μB). Not every method gains by them, so they may be a functional's error. The energy takes that state, unrelaxed, but the structure and the resistance are those of the higher state without spin.", "In r²SCAN, for the cell, the program warned of changed order.", "In r²SCAN, for the cell, the program warned of lost moment."]}, "run_times": ["r²SCAN relaxation of the bulk, in our DFT code (2 atoms): 8 s on one H100.", "r²SCAN relaxation of the two strained crystals, in our DFT code (2 atoms): 21 s on one H100.", "search for the boundary's low forms, on the learned potentials NEP89, PET-MAD-XS and PET-MAD, 5 runs: 5,442 to 5,475 s each on 32 vCPUs (AMD EPYC, Intel Xeon).", "anneals by molecular dynamics, and relaxations with a learned potential, and not DFT, 3 runs (174 to 178 atoms): 240 to 450 s each on one shared H100.", "r²SCAN relaxation of a form of the boundary, in our DFT code, 12 runs (174 to 182 atoms): 136 to 343 s each on 16 vCPUs (AMD EPYC 9755, Intel Xeon, Intel Xeon 6975P-C).", "r²SCAN single points of the grains' perfect crystals, in our DFT code, 2 runs (2 atoms): 6 to 61 s each on 16 vCPUs (AMD EPYC 9755).", "r²SCAN single point of the bicrystal, in our DFT code (176 atoms): 26,746 s on 16 vCPUs (Intel Xeon).", "PBEsol relaxation of the bulk, in our DFT code (2 atoms): 12 s on one H100.", "PBEsol single point of the bicrystal, in our DFT code (176 atoms): 852 s on 16 vCPUs (Intel Xeon).", "PBEsol single points of the grains' perfect crystals, in our DFT code (2 atoms): 55 s on 16 vCPUs (Intel Xeon).", "RPBE relaxation of the bulk, in our DFT code (2 atoms): 11 s on one H100.", "RPBE single point of the bicrystal, in our DFT code (176 atoms): 6,985 s on 16 vCPUs (Intel Xeon).", "RPBE single points of the grains' perfect crystals, in our DFT code (2 atoms): 28 s on 16 vCPUs (AMD EPYC 9755).", "r²SCAN transmission in our DFT code, 2 runs (265 to 266 atoms): 1,688 to 2,188 s each on 32 vCPUs (AMD EPYC).", "PBEsol transmission in our DFT code (266 atoms): 1,731 s on 32 vCPUs (AMD EPYC 9755).", "LAK transmission in our DFT code (266 atoms): 11,843 s on 32 vCPUs (Intel Xeon).", "single point in our DFT code, with no result as it passed its time limit: 36,004 s on 16 vCPUs (Intel Xeon).", "r²SCAN single point of the bicrystal, in our DFT code (174 atoms): 321 s on one H100."]}